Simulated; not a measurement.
{"series": "Responses to fields and strains: Hf0.5Zr0.5O2 with n Zn on cation sites and n W on cation sites, in a cell of 32 formula units, stress-free", "what_changes": "the number n", "about": "These values are gathered from the members' own records, and the series may have further members that aren't given here. A pair of members is compared in the methods that have both. The methods disagree on it if two put it in opposite orders, each by more than any stated margin, and it's otherwise too close to tell if one is within that margin. Signs are counted likewise. A percentage is null where the mean size is within the margin. Agreement between methods doesn't show that they're right.", "quantities": [{"quantity": "the polar phase's mean static permittivity", "methods_and_checks": ["DFT, for one domain at 0 K, from structures that the learned potential PET-MAD proposed. Each functional has its own relaxations. Against measurements, the static permittivity of stress-free cells in r²SCAN+rVV10 had errors of −31 to +145% (8 values) in HfO2 and its alloys and −11 to +27% (6 values) in ZrO2 and its alloys."], "members": [{"member": "n = 0 (Hf16Zr16O64)", "r²SCAN+rVV10": 22.9, "r²SCAN": 23.6, "PBEsol": 24.2, "LDA": 22.7, "HSE06": 22.7}, {"member": "n = 1 (Hf15Zr15ZnWO64)", "r²SCAN+rVV10": 23.9, "r²SCAN": 24.9, "PBEsol": 25.3, "LDA": 23.7, "HSE06": 24.0}, {"member": "n = 2 (Hf14Zr14Zn2W2O64)", "r²SCAN+rVV10": 24.3, "r²SCAN": 25.4, "PBEsol": 25.7, "LDA": 24.0, "HSE06": 24.7}], "agreement": {"margin": 0.2, "all methods": {"on_each_member's_sign": {"agree": 3, "disagree": 0}, "on_each_pair's_order": {"agree": 3, "disagree": 0}}, "r²SCAN against r²SCAN+rVV10": {"on_each_member's_sign": {"agree": 3, "disagree": 0}, "on_each_pair's_order": {"agree": 3, "disagree": 0}, "mean_difference": 0.933, "mean_absolute_difference_as_percent_of_the_mean_size": 3.9, "mean_absolute_difference_in_changes_between_members_as_percent_of_their_mean_size": 28.6}, "PBEsol against r²SCAN+rVV10": {"on_each_member's_sign": {"agree": 3, "disagree": 0}, "on_each_pair's_order": {"agree": 3, "disagree": 0}, "mean_difference": 1.37, "mean_absolute_difference_as_percent_of_the_mean_size": 5.8, "mean_absolute_difference_in_changes_between_members_as_percent_of_their_mean_size": 7.1}, "LDA against r²SCAN+rVV10": {"on_each_member's_sign": {"agree": 3, "disagree": 0}, "on_each_pair's_order": {"agree": 3, "disagree": 0}, "mean_difference": -0.233, "mean_absolute_difference_as_percent_of_the_mean_size": 1.0, "mean_absolute_difference_in_changes_between_members_as_percent_of_their_mean_size": 7.1}, "HSE06 against r²SCAN+rVV10": {"on_each_member's_sign": {"agree": 3, "disagree": 0}, "on_each_pair's_order": {"agree": 3, "disagree": 0}, "mean_difference": 0.1, "mean_absolute_difference_as_percent_of_the_mean_size": 1.0, "mean_absolute_difference_in_changes_between_members_as_percent_of_their_mean_size": 42.9}}}, {"quantity": "the polar phase's e33, in C/m²", "methods_and_checks": ["DFT, for one domain at 0 K, from structures that the learned potential PET-MAD proposed. Each functional has its own relaxations. Signs are for an axis along the polarisation, as counted from the fluorite structure. This quantity wasn't checked against measurements in HfO2 or ZrO2."], "members": [{"member": "n = 0 (Hf16Zr16O64)", "r²SCAN+rVV10": -1.52, "r²SCAN": -1.37, "PBEsol": -1.44, "LDA": -1.61, "HSE06": -1.35}, {"member": "n = 1 (Hf15Zr15ZnWO64)", "r²SCAN+rVV10": -1.63, "r²SCAN": -1.58, "PBEsol": -1.53, "LDA": -1.67, "HSE06": -1.56}, {"member": "n = 2 (Hf14Zr14Zn2W2O64)", "r²SCAN+rVV10": -1.59, "r²SCAN": -1.55, "PBEsol": -1.47, "LDA": -1.61, "HSE06": -1.56}], "agreement": {"margin": 0.015, "all methods": {"on_each_member's_sign": {"agree": 3, "disagree": 0}, "on_each_pair's_order": {"agree": 1, "disagree": 0, "too_close_to_tell": 2}}, "r²SCAN against r²SCAN+rVV10": {"on_each_member's_sign": {"agree": 3, "disagree": 0}, "on_each_pair's_order": {"agree": 3, "disagree": 0}, "mean_difference": 0.08, "mean_absolute_difference_as_percent_of_the_mean_size": 5.1, "mean_absolute_difference_in_changes_between_members_as_percent_of_their_mean_size": 100.0}, "PBEsol against r²SCAN+rVV10": {"on_each_member's_sign": {"agree": 3, "disagree": 0}, "on_each_pair's_order": {"agree": 3, "disagree": 0}, "mean_difference": 0.1, "mean_absolute_difference_as_percent_of_the_mean_size": 6.3, "mean_absolute_difference_in_changes_between_members_as_percent_of_their_mean_size": 36.4}, "LDA against r²SCAN+rVV10": {"on_each_member's_sign": {"agree": 3, "disagree": 0}, "on_each_pair's_order": {"agree": 2, "disagree": 0, "too_close_to_tell": 1}, "mean_difference": -0.05, "mean_absolute_difference_as_percent_of_the_mean_size": 3.2, "mean_absolute_difference_in_changes_between_members_as_percent_of_their_mean_size": 63.6}, "HSE06 against r²SCAN+rVV10": {"on_each_member's_sign": {"agree": 3, "disagree": 0}, "on_each_pair's_order": {"agree": 2, "disagree": 0, "too_close_to_tell": 1}, "mean_difference": 0.09, "mean_absolute_difference_as_percent_of_the_mean_size": 5.7, "mean_absolute_difference_in_changes_between_members_as_percent_of_their_mean_size": 127.3}}}, {"quantity": "the polar phase's d33 with its plane clamped, in pm/V", "methods_and_checks": ["DFT, for one domain at 0 K, from structures that the learned potential PET-MAD proposed. Each functional has its own relaxations. Signs are for an axis along the polarisation, as counted from the fluorite structure. This quantity wasn't checked against measurements in HfO2 or ZrO2."], "members": [{"member": "n = 0 (Hf16Zr16O64)", "r²SCAN+rVV10": -3.88, "r²SCAN": -3.48, "PBEsol": -3.82, "LDA": -4.16, "HSE06": -3.32}, {"member": "n = 1 (Hf15Zr15ZnWO64)", "r²SCAN+rVV10": -4.34, "r²SCAN": -4.18, "PBEsol": -4.22, "LDA": -4.45, "HSE06": -4.04}, {"member": "n = 2 (Hf14Zr14Zn2W2O64)", "r²SCAN+rVV10": -4.31, "r²SCAN": -4.22, "PBEsol": -4.16, "LDA": -4.39, "HSE06": -4.21}], "agreement": {"margin": 0.05, "all methods": {"on_each_member's_sign": {"agree": 3, "disagree": 0}, "on_each_pair's_order": {"agree": 2, "disagree": 1}}, "r²SCAN against r²SCAN+rVV10": {"on_each_member's_sign": {"agree": 3, "disagree": 0}, "on_each_pair's_order": {"agree": 2, "disagree": 0, "too_close_to_tell": 1}, "mean_difference": 0.217, "mean_absolute_difference_as_percent_of_the_mean_size": 5.2, "mean_absolute_difference_in_changes_between_members_as_percent_of_their_mean_size": 67.4}, "PBEsol against r²SCAN+rVV10": {"on_each_member's_sign": {"agree": 3, "disagree": 0}, "on_each_pair's_order": {"agree": 2, "disagree": 0, "too_close_to_tell": 1}, "mean_difference": 0.11, "mean_absolute_difference_as_percent_of_the_mean_size": 2.6, "mean_absolute_difference_in_changes_between_members_as_percent_of_their_mean_size": 19.6}, "LDA against r²SCAN+rVV10": {"on_each_member's_sign": {"agree": 3, "disagree": 0}, "on_each_pair's_order": {"agree": 2, "disagree": 0, "too_close_to_tell": 1}, "mean_difference": -0.157, "mean_absolute_difference_as_percent_of_the_mean_size": 3.8, "mean_absolute_difference_in_changes_between_members_as_percent_of_their_mean_size": 43.5}, "HSE06 against r²SCAN+rVV10": {"on_each_member's_sign": {"agree": 3, "disagree": 0}, "on_each_pair's_order": {"agree": 2, "disagree": 0, "too_close_to_tell": 1}, "mean_difference": 0.32, "mean_absolute_difference_as_percent_of_the_mean_size": 7.7, "mean_absolute_difference_in_changes_between_members_as_percent_of_their_mean_size": 100.0}}}, {"quantity": "the tetragonal phase's mean static permittivity", "methods_and_checks": ["DFT, for one domain at 0 K, from structures that the learned potential PET-MAD proposed. Each functional has its own relaxations. Against measurements, the static permittivity of stress-free cells in r²SCAN+rVV10 had errors of −31 to +145% (8 values) in HfO2 and its alloys and −11 to +27% (6 values) in ZrO2 and its alloys."], "members": [{"member": "n = 0 (Hf16Zr16O64)", "r²SCAN+rVV10": 60.2, "r²SCAN": 77.3, "PBEsol": 63.4, "LDA": 46.2, "HSE06": 62.9}, {"member": "n = 1 (Hf15Zr15ZnWO64)", "note": "No value in r²SCAN+rVV10. It relaxed to a structure nearer to the polar phase."}, {"member": "n = 2 (Hf14Zr14Zn2W2O64)", "note": "In every method the tetragonal cell has distorted with the cell's own period, and only 32 to 79% of the Hf and Zr that could have eight bonds keep them. That can halve its permittivity. In r²SCAN+rVV10 the tetragonal cell would deform if it were wholly free, so its permittivity is only that of a held cell. The other methods weren't tested for that. The tetragonal phase's ions don't respond linearly to fields of ±1 MV/cm in r²SCAN+rVV10, so its linear values may hold only for much smaller ones.", "PBEsol": 33.6, "LDA": 67.3, "HSE06": 29.9}]}, {"quantity": "the monoclinic phase's mean static permittivity", "methods_and_checks": ["DFT, for one domain at 0 K, from structures that the learned potential PET-MAD proposed. Each functional has its own relaxations. Against measurements, the static permittivity of stress-free cells in r²SCAN+rVV10 had errors of −31 to +145% (8 values) in HfO2 and its alloys and −11 to +27% (6 values) in ZrO2 and its alloys."], "members": [{"member": "n = 0 (Hf16Zr16O64)", "r²SCAN+rVV10": 18.5, "r²SCAN": 18.8, "PBEsol": 19.4, "LDA": 18.5, "HSE06": 18.1}, {"member": "n = 1 (Hf15Zr15ZnWO64)", "r²SCAN+rVV10": 19.3, "r²SCAN": 19.7, "PBEsol": 20.3, "LDA": 19.3, "HSE06": 19.0}, {"member": "n = 2 (Hf14Zr14Zn2W2O64)", "r²SCAN+rVV10": 20.0, "r²SCAN": 20.4, "PBEsol": 21.0, "LDA": 19.9, "HSE06": 19.8}], "agreement": {"margin": 0.2, "all methods": {"on_each_member's_sign": {"agree": 3, "disagree": 0}, "on_each_pair's_order": {"agree": 3, "disagree": 0}}, "r²SCAN against r²SCAN+rVV10": {"on_each_member's_sign": {"agree": 3, "disagree": 0}, "on_each_pair's_order": {"agree": 3, "disagree": 0}, "mean_difference": 0.367, "mean_absolute_difference_as_percent_of_the_mean_size": 1.9, "mean_absolute_difference_in_changes_between_members_as_percent_of_their_mean_size": 6.7}, "PBEsol against r²SCAN+rVV10": {"on_each_member's_sign": {"agree": 3, "disagree": 0}, "on_each_pair's_order": {"agree": 3, "disagree": 0}, "mean_difference": 0.967, "mean_absolute_difference_as_percent_of_the_mean_size": 5.0, "mean_absolute_difference_in_changes_between_members_as_percent_of_their_mean_size": 6.7}, "LDA against r²SCAN+rVV10": {"on_each_member's_sign": {"agree": 3, "disagree": 0}, "on_each_pair's_order": {"agree": 3, "disagree": 0}, "mean_difference": -0.0333, "mean_absolute_difference_as_percent_of_the_mean_size": 0.2, "mean_absolute_difference_in_changes_between_members_as_percent_of_their_mean_size": 6.7}, "HSE06 against r²SCAN+rVV10": {"on_each_member's_sign": {"agree": 3, "disagree": 0}, "on_each_pair's_order": {"agree": 3, "disagree": 0}, "mean_difference": -0.3, "mean_absolute_difference_as_percent_of_the_mean_size": 1.6, "mean_absolute_difference_in_changes_between_members_as_percent_of_their_mean_size": 13.3}}}]}